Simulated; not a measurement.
{"formula": "ReNCl4", "space_group": "I4", "property": "effective masses", "method": {"name": "r²SCAN+rVV10 without spin–orbit coupling or phonons, as the bare bands' conductivity masses, averaged over each edge's carriers at 300 K", "program": "The DFT code and BoltzTraP2 26.3.1", "known_error": "In our tests against HSE06 with spin–orbit coupling, r²SCAN's mean masses were 8% off for the electrons of 12 semiconductors and 13% off for the holes of nine, which were mostly too light."}, "notes": ["A carrier's mass is the harmonic mean over directions.", "The distance to the next band is the least at one k-point, among the states within 0.1 eV of the edge.", "Spin–orbit coupling on its heavy atoms can change the masses markedly.", "Coordinates of k are in the reciprocal axes of the conventional cell.", "The remaining notes are on the crystal's structure and ground state.", "The gap of a halide in r²SCAN+rVV10 is typically 25 to 35% too narrow, by our tests."], "caution": "The crystal's structure or ground state is in some doubt; see the notes after the results.", "values": {"electron_mass_mₑ": 2.0, "electron_masses_by_direction_mₑ": {"in the ab plane": 1.5, "along c": 6.7}, "electron_density_of_states_mass_mₑ": 2.2, "effective_density_of_conduction_states_at_300_K_per_cm3": 8.1e+19, "conduction_bottom_at": "Γ", "distance_to_the_next_conduction_band_eV": 1.78, "hole_mass_mₑ": 2.0, "hole_masses_by_direction_mₑ": {"in the ab plane": 1.6, "along c": 4.3}, "hole_density_of_states_mass_mₑ": 5.2, "effective_density_of_valence_states_at_300_K_per_cm3": 3e+20, "valence_top_at": "near k = (0.5, 0.5, 0.4)", "distance_to_the_next_valence_band_eV": 0.0}, "structure": {"cell": {"a": 8.216, "c": 4.002}, "sites": [["Re", "2a", 0, 0, 0], ["N", "2a", 0, 0, 0.4161], ["Cl", "8c", 0.0756, 0.7351, 0.9121]], "relaxed_in": "r²SCAN+rVV10", "starting_structure": "a calculated one from the Materials Project"}, "ground_state": {"method": "r²SCAN+rVV10", "program": "dft", "energy_above_hull_meV_per_atom": 108, "magnetic_order": "none"}, "notes_on_the_results": {"notes": ["The remaining notes are on the crystal's structure and ground state.", "Learned potentials relaxed some other structures of this formula and put them higher, and DFT didn't calculate them, so one may still be lower."]}, "run_times": {"this_property": ["r²SCAN+rVV10 single point with band energies, 2 runs (6 atoms, 81 k-points): 6 s (bands at 1 k-point) and 13 s (bands at 56 k-points) on 4 vCPUs (AMD EPYC).", "r²SCAN+rVV10 single point with band energies, 4 runs (6 atoms, 81 k-points): from 7 s (bands at 260 k-points) to 9 s (bands at 294 k-points) on 16 vCPUs (AMD EPYC), summing to 31 s.", "BoltzTraP2, band interpolation and Boltzmann transport (6 atoms, 4 bands, 570 irreducible k-points): 8 s on 4 vCPUs (Intel Xeon).", "Together these used 10 vCPU-minutes."]}}